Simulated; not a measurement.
{"formula": "Fe3GaSi2", "space_group": "P6/mmm", "property": "magnetic ground state among collinear orders", "method": {"name": "r²SCAN", "program": "dft", "known_error": "On metals of V to Ni other than oxides and halides in our tests, it told rightly whether a magnet has a net moment or is an antiferromagnet in 82 of 96, made strong magnets' net moments 14% too large on average, and gave moments to 13 of 22 that have no magnetic order. Its competing phases and elements may have used any of our builds. Put on one zero, their energies agreed within 0.13 meV per atom in nine of ten, but about one magnetic run in fifty ended in another state."}, "notes": ["The moments are spins alone, and a site's is that within a sphere whose radius is about 0.4 of its atom's shortest bond.", "r²SCAN puts the magnetic metals Cr, Fe and Co too low in energy beside many of their compounds, so one that has been made can seem unstable, most of all where that element is among its competing phases.", "Plain r²SCAN's moments in the antiferromagnetic metals that we tested were about right where the measured ones are large, but 1 to 2 μB too high where those are about 2 μB or less. Plain r²SCAN also gives moments, small or large, to many metals that have no magnetic order."], "caution": "Some of these results are doubtful; see the notes after them.", "structure": {"cell": {"a": 4.914, "c": 3.874}, "sites": [["Fe", "3f", 0.5, 0, 0], ["Ga", "1a", 0, 0, 0], ["Si", "2d", "1/3", "2/3", 0.5]], "relaxed_in": "r²SCAN", "starting_structure": "a calculated one from the Alexandria database"}, "values": {"magnetic_order": "antiferromagnetic", "kind_of_order_is_decided_in_this_method": true, "net_moment_μB_per_formula_unit": 0.0, "site_moments_μB": {"Fe": [2.02, -2.02], "Ga": [0.1, -0.1]}, "list_of_orders": [{"order": "the ground state's order (spins opposed in none of the Fe–Fe pairs at 2.45 Å and all at 3.88 Å)", "energy_meV_per_magnetic_atom": -42}, {"order": "parallel spins", "energy_meV_per_magnetic_atom": 0}, {"order": "spins opposed in 1/3 of the Fe–Fe pairs at 2.45 Å and all at 3.88 Å", "energy_meV_per_magnetic_atom": 99}, {"order": "spins opposed in 1/3 of the Fe–Fe pairs at 2.45 Å and none at 3.88 Å", "energy_meV_per_magnetic_atom": 132}]}, "ground_state": {"method": "r²SCAN", "program": "dft", "energy_above_hull_meV_per_atom": 15}, "notes_on_the_results": {"notes": ["By their coarse meshes of k-points, the list's energies can be several meV off.", "Spins are parallel out to 2.46 Å, and opposed in all of the Fe–Fe pairs at 3.87 Å and in none at 4.26 Å. The spins form alternating (001) layers, 3.9 Å apart.", "This is the lowest state found from 14 collinear starts. The list's distances and energies, per Fe, are from rougher runs with fewer k-points, on the structure relaxed from parallel spins. With the two compared states relaxed and with the full k-points, this state lies 45 meV per Fe below parallel spins. The list leaves out further states, from +196 up."]}}